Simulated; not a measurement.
{"title": "S in place of Ge, by its depth in H-covered Ge(001)-2×1", "sort": "surface segregation", "process": "epitaxy on Ge from the vapour, or its doping, pretreatment or contamination", "equation": "S (deep) + Ge (shallow) → S (shallow) + Ge (deep)", "surface": "H-covered Ge(001)-2×1: rows of dimers, four to a cell. Each dangling bond bears H.", "series": [{"series": "surface segregation, as the dopant changes (crystal: Ge; face: (001)-2×1; cover: H; in a cell of four dimers)", "what_changes": "the dopant", "here": "S"}, {"series": "surface segregation, as the crystal changes (dopant: S; face: (001)-2×1; cover: H)", "what_changes": "the crystal", "here": "Ge, in a cell of four dimers"}, {"series": "surface segregation, as the cover changes (dopant: S; crystal: Ge; face: (001)-2×1; in a cell of four dimers)", "what_changes": "the cover", "here": "H"}, {"series": "surface segregation, as the face changes (dopant: S; crystal: Ge; cover: H)", "what_changes": "the face", "here": "(001)-2×1, in a cell of four dimers"}], "method": {"slab": "The slab has 14 atomic layers, and was built at the bulk's r²SCAN+rVV10 lattice constants. Its lowest two layers are held, as is the underside's ending of H. The top's reconstruction and cover were chosen, and weren't tested against others. The dopant was relaxed from the lattice's sites, and from those with four neighbours in the lattice also with one bond stretched. No other form, such as an interstitial, was searched for. For this record DFT relaxed all but the 32 held atoms of the slab's 136 (Ge₁₁₁H₂₄S), in a periodic cell of 11.31 by 11.31 Å at 90° (1.28 nm²) that is 32.5 Å high.", "dft": "Plane-wave PAW DFT in our DFT code, with a cutoff of 510 eV (around which the plane waves fade out), a 2×2 mesh of k-points shifted from Γ by 0.5 and 0.5 of a step, Gaussian smearing of 0.02 eV and a dipole correction. Each gas is one molecule in a box, at the same cutoff. Structures were converged on r²SCAN+rVV10's own forces, to 0.03 eV/Å unless a doubt says otherwise, by our optimiser, in which a learned potential only chooses the next point. Each energy is then a single point with a search for lower electronic states, magnetic ones included. The values in HSE06-D3(BJ), rev-vdW-DF2 and RPBE are such single points on r²SCAN+rVV10's structures, and not those methods' own minima or saddles. RPBE has no dispersion term, so can put a state that dispersion binds, as it does a large adsorbed molecule, far too high.", "search": "Each slab was relaxed by DFT from the built lattice, with no search for rebuilt forms, so a lower form may exist."}, "known_errors": ["This sort of step missed our check against measurements. Against 6 measured segregation enthalpies on Si(001) and Ge(001), r²SCAN+rVV10 was off by 0.29 eV on average (53% of their mean size), and too low in 4. On the same structures the error was 0.30 eV (53%) in HSE06-D3(BJ), 0.26 eV (47%) in rev-vdW-DF2, 0.28 eV (51%) in RPBE. Of 9 differences over 0.3 eV between those cases, r²SCAN+rVV10 had the right sign in 8, and was off by 0.39 eV (72%) on average. The references are all one laboratory's, from growth that may not have reached equilibrium, and no compound was checked.", "On our structures, mostly of non-metals, VASP's single points repeated 133 of r²SCAN+rVV10's barriers to 0.008 eV on average (1% of their mean size), and 159 reaction energies to 0.012 eV (1%). A finer k-mesh moved such values by under 0.01 eV on average (under 1%), and by 0.17 eV at most.", "Segregation energies can depend more on the k-mesh than that average, where the dopant gives a carrier. A dopant can also give its carrier to the surface's own states, and its energy then needn't have levelled off by the deep reference's layer.", "Energies are electronic ones, extrapolated to no smearing, with no zero-point, thermal or entropy terms and no spin–orbit coupling. They hold for this slab and coverage, and the slab's size wasn't varied for this case."], "doubts": ["Some of these results are doubtful; see the notes after them."], "values": [{"quantity": "segregation energy to the top atomic layer", "definition": "The neutral slab's energy with the S atom there, less that with it in the ninth atomic layer, so it's negative where the shallower site is favoured. There is one S atom to 128 Å² of the face, so neither state is the dilute bulk's. In a covered site the S atom starts bonded to that site's H.", "eV": {"r²SCAN+rVV10": -1.12, "HSE06-D3(BJ)": -1.38, "rev-vdW-DF2": -0.94, "RPBE": -1.0}, "agreement": "The slab's 3 methods with dispersion agree on the sign, and span 0.44 eV, or 39% of r²SCAN+rVV10's value. RPBE, without dispersion, has the same sign as r²SCAN+rVV10."}, {"quantity": "segregation energy to the second atomic layer", "definition": "As for the value before, at this site.", "eV": {"r²SCAN+rVV10": -0.45, "HSE06-D3(BJ)": -0.66, "rev-vdW-DF2": -0.34, "RPBE": -0.38}, "agreement": "The slab's 3 methods with dispersion agree on the sign, and span 0.32 eV, or 71% of r²SCAN+rVV10's value. RPBE, without dispersion, has the same sign as r²SCAN+rVV10."}, {"quantity": "segregation energy to the third atomic layer (between the dimer rows)", "definition": "As for the value before, at this site.", "eV": {"r²SCAN+rVV10": -0.19, "HSE06-D3(BJ)": -0.39, "rev-vdW-DF2": -0.12, "RPBE": -0.2}, "agreement": "The slab's 3 methods with dispersion agree on the sign, and span 0.27 eV, or 142% of r²SCAN+rVV10's value. RPBE, without dispersion, has the same sign as r²SCAN+rVV10."}, {"quantity": "segregation energy to the third atomic layer (under a dimer row)", "definition": "As for the value before, at this site.", "eV": {"r²SCAN+rVV10": -0.75, "HSE06-D3(BJ)": -0.93, "rev-vdW-DF2": -0.63, "RPBE": -0.73}, "agreement": "The slab's 3 methods with dispersion agree on the sign, and span 0.30 eV, or 40% of r²SCAN+rVV10's value. RPBE, without dispersion, has the same sign as r²SCAN+rVV10."}, {"quantity": "segregation energy to the fourth atomic layer (between the dimer rows)", "definition": "As for the value before, at this site.", "eV": {"r²SCAN+rVV10": -0.12, "HSE06-D3(BJ)": -0.28, "rev-vdW-DF2": -0.1, "RPBE": -0.18}, "agreement": "The slab's 3 methods with dispersion agree on the sign, and span 0.18 eV, or 150% of r²SCAN+rVV10's value. RPBE, without dispersion, has the same sign as r²SCAN+rVV10."}, {"quantity": "segregation energy to the fourth atomic layer (under a dimer row)", "definition": "As for the value before, at this site.", "eV": {"r²SCAN+rVV10": 0.04, "HSE06-D3(BJ)": 0.01, "rev-vdW-DF2": 0.07, "RPBE": 0.11}, "agreement": "The slab's 3 methods with dispersion agree on the sign, and span 0.06 eV. RPBE, without dispersion, has the same sign as r²SCAN+rVV10."}, {"quantity": "segregation energy to the sixth atomic layer", "definition": "As for the value before, at this site.", "eV": {"r²SCAN+rVV10": 0.01, "HSE06-D3(BJ)": 0.0, "rev-vdW-DF2": 0.02, "RPBE": 0.02}, "agreement": "The slab's 3 methods with dispersion span 0.02 eV."}, {"quantity": "segregation energy to the top atomic layer, with that site's H gone to the gas as ½ H₂", "definition": "The energy of the slab with a bare S atom in its top layer and of half a H₂ molecule, less that of the wholly covered slab with the S atom in the ninth atomic layer.", "eV": {"r²SCAN+rVV10": -1.31, "HSE06-D3(BJ)": -1.39, "rev-vdW-DF2": -1.17, "RPBE": -1.28}, "agreement": "The slab's 3 methods with dispersion agree on the sign, and span 0.22 eV, or 17% of r²SCAN+rVV10's value. RPBE, without dispersion, has the same sign as r²SCAN+rVV10."}], "notes": ["HSE06-D3(BJ)'s values are less sure, since the program warned of the state “S in the top atomic layer, without that site's H” (gap may close)."], "states": {"about": "All of these are r²SCAN+rVV10's, unless a key names another method. An atom's number is its place in the cell, and a bonded neighbour is any atom within about 1.3 times the sum of the covalent radii, which at a saddle can be a mere contact. Bader's charges are left out where their basins were doubtful, and on a slab with covalent bonds between like atoms, where their signs can mislead. Löwdin's are on another scale, and are too positive by the electrons that their orbitals miss, as their mean shows. Atoms' moments are Hirshfeld's. A slab's gap and edges are those of the whole thin slab at its k-points, surface states and underside included, so they aren't the material's own. Those points omit Γ, so they can overstate even the slab's gap, and serve only to compare states. Where a molecule has no bound empty level, its LUMO is a state of its box. The dipole is the whole cell's, and is positive where its positive end is on top.", "each": [{"state": "S in the top atomic layer", "formula": "Ge₁₁₁H₂₄S", "forms_relaxed_by_dft": 1, "bonded_neighbours_Å": {"S6": "H135 1.35, Ge12 2.45, Ge13 2.45"}, "loewdin_charges_e": {"S6": 0.01, "mean of all atoms": 0.03}, "gap_eV": {"r²SCAN+rVV10": 0.93, "HSE06-D3(BJ)": 1.28}, "band_edges_from_the_vacuum_eV": {"r²SCAN+rVV10": {"highest_filled": -4.8, "lowest_empty": -3.87}, "HSE06-D3(BJ)": {"highest_filled": -4.95, "lowest_empty": -3.67}}, "dipole_e_Å": -0.04, "positions_Å": "S6 5.65 5.65 25.16; Ge12 7.16 4.26 23.83; Ge13 4.26 7.16 23.83; H135 4.69 4.69 25.22"}, {"state": "S in the second atomic layer", "formula": "Ge₁₁₁H₂₄S", "forms_relaxed_by_dft": 2, "bonded_neighbours_Å": {"S12": "Ge4 2.35, Ge6 2.35, Ge22 2.38"}, "loewdin_charges_e": {"S12": -0.04, "mean of all atoms": 0.03}, "gap_eV": {"r²SCAN+rVV10": 0.46, "HSE06-D3(BJ)": 0.71}, "band_edges_from_the_vacuum_eV": {"r²SCAN+rVV10": {"highest_filled": -3.96, "lowest_empty": -3.5}, "HSE06-D3(BJ)": {"highest_filled": -4.0, "lowest_empty": -3.28}}, "dipole_e_Å": 0.28, "positions_Å": "Ge4 9.29 3.62 25.33; Ge6 6.44 6.46 25.33; S12 7.48 4.65 24.23; Ge22 8.63 5.80 22.49"}, {"state": "S in the third atomic layer (between the dimer rows)", "formula": "Ge₁₁₁H₂₄S", "forms_relaxed_by_dft": 2, "bonded_neighbours_Å": {"S20": "Ge9 2.39, Ge27 2.39, Ge26 2.39"}, "loewdin_charges_e": {"S20": -0.08, "mean of all atoms": 0.03}, "gap_eV": {"r²SCAN+rVV10": 0.72, "HSE06-D3(BJ)": 1.05}, "band_edges_from_the_vacuum_eV": {"r²SCAN+rVV10": {"highest_filled": -4.72, "lowest_empty": -4.0}, "HSE06-D3(BJ)": {"highest_filled": -4.86, "lowest_empty": -3.81}}, "dipole_e_Å": -0.09, "positions_Å": "Ge9 4.11 1.28 23.73; S20 5.47 2.64 22.32; Ge26 7.07 1.36 21.10; Ge27 4.19 4.24 21.10"}, {"state": "S in the third atomic layer (under a dimer row)", "formula": "Ge₁₁₁H₂₄S", "forms_relaxed_by_dft": 2, "bonded_neighbours_Å": {"S22": "Ge14 2.36, Ge28 2.39, Ge30 2.39"}, "loewdin_charges_e": {"S22": -0.11, "mean of all atoms": 0.03}, "gap_eV": {"r²SCAN+rVV10": 1.01, "HSE06-D3(BJ)": 1.37}, "band_edges_from_the_vacuum_eV": {"r²SCAN+rVV10": {"highest_filled": -4.97, "lowest_empty": -3.96}, "HSE06-D3(BJ)": {"highest_filled": -5.13, "lowest_empty": -3.76}}, "dipole_e_Å": -0.16, "positions_Å": "Ge14 9.76 6.93 23.80; S22 8.49 5.66 22.27; Ge28 9.92 4.27 20.96; Ge30 7.09 7.09 20.96"}, {"state": "S in the fourth atomic layer (between the dimer rows)", "formula": "Ge₁₁₁H₂₄S", "forms_relaxed_by_dft": 2, "bonded_neighbours_Å": {"S27": "Ge35 2.38, Ge38 2.38, Ge21 2.44"}, "loewdin_charges_e": {"S27": -0.12, "mean of all atoms": 0.03}, "gap_eV": {"r²SCAN+rVV10": 0.51, "HSE06-D3(BJ)": 0.78}, "band_edges_from_the_vacuum_eV": {"r²SCAN+rVV10": {"highest_filled": -4.48, "lowest_empty": -3.98}, "HSE06-D3(BJ)": {"highest_filled": -4.57, "lowest_empty": -3.79}}, "dipole_e_Å": -0.07, "positions_Å": "Ge21 2.88 5.61 22.60; S27 4.05 4.43 20.81; Ge35 2.78 2.85 19.57; Ge38 5.64 5.70 19.57"}, {"state": "S in the fourth atomic layer (under a dimer row)", "formula": "Ge₁₁₁H₂₄S", "forms_relaxed_by_dft": 2, "bonded_neighbours_Å": {"S30": "Ge22 2.46, Ge24 2.46, Ge38 2.52, Ge40 2.52"}, "loewdin_charges_e": {"S30": -0.05, "mean of all atoms": 0.03}, "gap_eV": {"r²SCAN+rVV10": 0.25, "HSE06-D3(BJ)": 0.37}, "band_edges_from_the_vacuum_eV": {"r²SCAN+rVV10": {"highest_filled": -3.79, "lowest_empty": -3.54}, "HSE06-D3(BJ)": {"highest_filled": -3.7, "lowest_empty": -3.34}}, "dipole_e_Å": 0.18, "positions_Å": "Ge22 8.53 5.61 22.37; Ge24 5.61 8.53 22.37; S30 7.07 7.07 21.03; Ge38 5.55 5.55 19.72; Ge40 8.59 8.59 19.72"}, {"state": "S in the sixth atomic layer", "formula": "Ge₁₁₁H₂₄S", "forms_relaxed_by_dft": 2, "bonded_neighbours_Å": {"S44": "Ge52 2.47, Ge38 2.52, Ge36 2.52, Ge54 2.60"}, "loewdin_charges_e": {"S44": -0.08, "mean of all atoms": 0.03}, "gap_eV": {"r²SCAN+rVV10": 0.32, "HSE06-D3(BJ)": 0.46}, "band_edges_from_the_vacuum_eV": {"r²SCAN+rVV10": {"highest_filled": -3.96, "lowest_empty": -3.64}, "HSE06-D3(BJ)": {"highest_filled": -3.88, "lowest_empty": -3.43}}, "dipole_e_Å": 0.12, "positions_Å": "Ge36 8.45 2.68 19.76; Ge38 5.52 5.62 19.76; S44 7.00 4.17 18.33; Ge52 5.60 2.77 16.86; Ge54 8.52 5.69 16.87"}, {"state": "S in the ninth atomic layer", "formula": "Ge₁₁₁H₂₄S", "forms_relaxed_by_dft": 2, "bonded_neighbours_Å": {"S70": "Ge59 2.50, Ge76 2.52, Ge77 2.52, Ge62 2.57"}, "loewdin_charges_e": {"S70": -0.08, "mean of all atoms": 0.03}, "gap_eV": {"r²SCAN+rVV10": 0.44, "HSE06-D3(BJ)": 0.57}, "band_edges_from_the_vacuum_eV": {"r²SCAN+rVV10": {"highest_filled": -4.03, "lowest_empty": -3.59}, "HSE06-D3(BJ)": {"highest_filled": -3.94, "lowest_empty": -3.37}}, "dipole_e_Å": 0.04, "positions_Å": "Ge59 4.21 4.21 15.48; Ge62 7.14 7.14 15.56; S70 5.67 5.66 14.05; Ge76 7.12 4.19 12.62; Ge77 4.19 7.12 12.62"}, {"state": "S in the top atomic layer, without that site's H", "formula": "Ge₁₁₁H₂₃S", "forms_relaxed_by_dft": 1, "bonded_neighbours_Å": {"S6": "Ge8 2.38, Ge12 2.43, Ge13 2.43"}, "loewdin_charges_e": {"S6": -0.15, "mean of all atoms": 0.03}, "moments_muB": {"cell": 0.98}, "gap_eV": {"r²SCAN+rVV10": 0.06, "HSE06-D3(BJ)": 0.1}, "band_edges_from_the_vacuum_eV": {"HSE06-D3(BJ)": {"highest_filled": -3.54, "lowest_empty": -3.43}}, "dipole_e_Å": 0.18, "positions_Å": "S6 6.23 6.23 25.15; Ge8 7.91 7.91 25.14; Ge12 7.18 4.37 23.92; Ge13 4.37 7.18 23.92"}, {"state": "H₂ in the gas", "formula": "H₂", "bonded_neighbours_Å": {"H1": "H2 0.74"}, "loewdin_charges_e": {"H1": 0.04, "mean of all atoms": 0.04}, "homo_lumo_gap_eV": {"r²SCAN+rVV10": 10.91, "HSE06-D3(BJ)": 11.48}}]}, "notes_on_the_results": {"doubts": ["As DFT relaxed the state “S in the top atomic layer”, S6–Ge8 parted.", "The slab is bonded otherwise in the state “S in the top atomic layer” than in “S in the ninth atomic layer” (S6–Ge8 parted), so the energy between them includes that rebuilding.", "The slab is bonded otherwise in the state “S in the third atomic layer (between the dimer rows)” than in “S in the ninth atomic layer” (Ge12–S20 parted), so the energy between them includes that rebuilding.", "The slab is bonded otherwise in the state “S in the third atomic layer (under a dimer row)” than in “S in the ninth atomic layer” (Ge12–S22 parted), so the energy between them includes that rebuilding."]}, "run_times": ["r²SCAN+rVV10 relaxation in our DFT code, with the learned potential PET-MAD choosing the steps, 15 runs (136 atoms): 131 to 759 s each on 16 vCPUs (AMD EPYC, Intel Xeon).", "r²SCAN+rVV10 single point in our DFT code, with a search for lower electronic states, 15 runs (136 atoms): 299 to 1,116 s each on 16 vCPUs (AMD EPYC, AMD EPYC 9755, Intel Xeon, Intel Xeon 6975P-C).", "r²SCAN+rVV10 relaxation in our DFT code, with the learned potential PET-MAD choosing the steps (135 atoms): 489 s on 32 vCPUs (AMD EPYC).", "r²SCAN+rVV10 single point in our DFT code, with a search for lower electronic states (135 atoms): 234 s on 32 vCPUs (AMD EPYC).", "r²SCAN+rVV10 relaxation of a molecule in our DFT code, with the learned potential PET-MAD choosing the steps (2 atoms): 15 s on 8 vCPUs (AMD EPYC).", "r²SCAN+rVV10 single point of a molecule in our DFT code, with a search for lower electronic states (2 atoms): 18 s on 8 vCPUs (AMD EPYC).", "rev-vdW-DF2 single point in our DFT code, with a search for lower electronic states, 8 runs (136 atoms): 237 to 501 s each on 16 vCPUs (AMD EPYC, Intel Xeon, Intel Xeon 6975P-C).", "RPBE single point in our DFT code, with a search for lower electronic states, 8 runs (136 atoms): 206 to 762 s each on 16 vCPUs (AMD EPYC, AMD EPYC 9755, Intel Xeon, Intel Xeon 6975P-C, Intel Xeon Platinum 8488C).", "HSE06-D3(BJ) single point in our DFT code, with a search for lower electronic states, 9 runs (135 to 136 atoms): 35 to 49 s each on one H100.", "rev-vdW-DF2 single point in our DFT code, with a search for lower electronic states (135 atoms): 238 s on 32 vCPUs (AMD EPYC).", "RPBE single point in our DFT code, with a search for lower electronic states (135 atoms): 228 s on 32 vCPUs (AMD EPYC).", "rev-vdW-DF2 single point of a molecule in our DFT code, with a search for lower electronic states (2 atoms): 9 s on 8 vCPUs (AMD EPYC).", "RPBE single point of a molecule in our DFT code, with a search for lower electronic states (2 atoms): 6 s on 8 vCPUs (AMD EPYC).", "HSE06-D3(BJ) single point of a molecule in our DFT code, with a search for lower electronic states (2 atoms): 9 s on 8 vCPUs (AMD EPYC).", "ωB97M-V single point of a molecule in our DFT code, with a search for lower electronic states (2 atoms): 22 s on 8 vCPUs (AMD EPYC)."]}